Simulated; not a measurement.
{"formula": "Ga2Ge2O7", "space_group": "C2/m", "property": "elastic stiffness", "method": {"name": "r²SCAN, from the stresses under strains of about 1% with the atoms relaxed, at 0 K", "program": "dft", "known_error": "In our tests of r²SCAN on semiconductors and insulators without moments, the bulk modulus was typically 6% from the measured one (167 crystals), and the shear modulus 4%, mostly too high (57)."}, "notes": ["The constants are the independent ones, in Voigt's notation, with x along a and y in the plane of a and b.", "The first three moduli are a polycrystal's, as Hill's means of Reuss's and Voigt's bounds, and they give the sound speeds and the Debye temperature. The hydrostatic bulk modulus is a single crystal's, in the limit of zero pressure. The minimum conductivity is Cahill's estimate of what vibrations alone would carry in the same solid fully disordered, at high temperature, and isn't the crystal's.", "An elastically stable crystal can still have unstable vibrations.", "The remaining notes are on the crystal's structure and ground state.", "The gap in r²SCAN is typically 20 to 30% too narrow, by our tests."], "caution": "The crystal's structure or ground state is in some doubt; see the notes after the results.", "structure": {"cell": {"a": 6.114, "b": 8.454, "c": 4.888, "beta": 101.78}, "sites": [["Ga", "4g", 0, 0.309, 0], ["Ge", "4i", 0.2488, 0, 0.3944], ["O", "2c", 0, 0, 0.5], ["O", "4i", 0.4291, 0, 0.7354], ["O", "8j", 0.2362, 0.1771, 0.2017]], "relaxed_in": "r²SCAN", "starting_structure": "a calculated one from the Open Quantum Materials Database"}, "values": {"bulk_modulus_GPa": 175, "shear_modulus_GPa": 55.7, "young_modulus_GPa": 151, "poisson_ratio": 0.36, "elastically_stable": true, "elastic_constants_GPa": {"C11": 281, "C12": 164, "C13": 137, "C22": 218, "C23": 111, "C33": 276, "C44": 72.4, "C55": 59.4, "C66": 62.5, "C15": 42.4, "C25": -4.4, "C35": -21.6, "C46": -18.2}, "density_g_per_cm3": 5.33, "hydrostatic_bulk_modulus_GPa": 172, "bulk_modulus_bounds_GPa": [172, 178], "shear_modulus_bounds_GPa": [48.3, 63.1], "universal_anisotropy_index": 1.6, "bulk_over_shear_modulus": 3.14, "young_moduli_along_x_y_z_GPa": [101, 106, 175], "linear_compressibilities_along_x_y_z_per_TPa": [0.73, 2.97, 2.09], "longitudinal_sound_speed_km_per_s": 6.84, "transverse_sound_speed_km_per_s": 3.23, "mean_sound_speed_km_per_s": 3.64, "debye_temperature_K": 484, "minimum_lattice_thermal_conductivity_W_per_m_K": 1.5}, "ground_state": {"method": "r²SCAN", "program": "dft", "energy_above_hull_meV_per_atom": 82, "magnetic_order": "none"}, "notes_on_the_results": {"notes": ["The remaining notes are on the crystal's structure and ground state.", "Another structure of this formula, one built by analogy in space group C2/c, lies 47 meV per atom below the crystal."]}, "run_times": {"this_property": ["r²SCAN relaxation in a fixed cell for the elastic constants, 9 runs (11 atoms, 144 k-points): from 7 s (2 steps) to 15 s (5 steps) on 16 vCPUs (AMD EPYC), summing to 93 s."]}}